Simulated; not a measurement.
{"defect": "a vacancy of O", "place": "4.3 Å into the amorphous SiO₂ from interface 1, strained Si₀.₇₅Ge₀.₂₅(110) under SiO₂", "stack": "SiO₂ on strained Si₀.₇₅Ge₀.₂₅(110)", "series": ["the O vacancy in a stack of SiO₂ on strained Si₀.₇₅Ge₀.₂₅(110), by its depth at interface 1, strained Si₀.₇₅Ge₀.₂₅(110) under SiO₂"], "model": "The clean cell has 231 atoms and is 10.9 × 11.5 Å in the plane. It repeats 19 Å of Si₀.₇₅Ge₀.₂₅ and 12 Å of amorphous SiO₂, with no vacuum. In the plane the Si₀.₇₅Ge₀.₂₅ has r²SCAN's lattice constant of Si (a = 5.444 Å). The alloy has its share of Ge in each plane, at random, but its atoms that bond to the film's anions are all Si, and so are those that bear H. Its band edges are those of a 16-atom cell, which in r²SCAN lay within 0.06 eV (about 10% of the gap) of the mean of six random 64-atom ones. The film is one small, fully bonded network of about 2.3 g/cm³, which stands in for the glass. The channel's atoms with one, two and three bonds to O number 10, 1 and 0 at interface 1, and 10, 0 and 0 at interface 2. The cell has the bonds of a model of SiO₂ on Si(110). That is one of 48 networks that were annealed by switching bonds under a model of springs, with six H atoms on chosen sorts of site. The learned potential PET-MAD relaxed the lowest, and r²SCAN chose among eight for a low energy, a clean gap, a small field in the channel and a usual density. The cell was aged until 47 anneals and pushes with PET-MAD proposed nothing that r²SCAN put 0.01 eV lower. r²SCAN then relaxed its atoms and its period. A real interface has many local structures, and this is only one.", "method": "Plane-wave PAW DFT in our DFT code, with waves that fade out about a cutoff of 510 eV and end at 561, the one k-point (¼, ¼, ¼) and 0.01 eV of Gaussian smearing. The meta-GGA r²SCAN and the screened hybrid HSE06 each relaxed all the atoms, at a fixed lattice. The learned potential PET-MAD, which knows no charge, relaxed 48 starts near this site and proposed 12 forms. Rough neutral single points, and then the relaxed states' orbitals, suggested which charges could be stable with the Fermi level between about -1.6 and 2.5 eV on HSE06's scale below. No charge past ±4 was tried, nor past ±2 in a cell that differs from the clean one only by an O atom or an added H. r²SCAN relaxed the likeliest forms, and some that were built by rule, with the charge +2, +1 or 0. In each charge that it held, it also relaxed any new form among the lowest two that another learned potential found from those forms and 32 or more distortions. That search had two rounds, whose starts and forms are counted together, repeats included. The second had more and other distortions, and handed up to twice as many forms to r²SCAN. HSE06 relaxed the lowest of them and further starts, with the charge +2, +1 or 0. Each charge's lowest state was then solved again, in every functional, with a free spin and a search for lower electronic states. A charge counts only if it stays at the defect. Its periodic images are removed by this study's own solution of Komsa and Pasquarello's model, with a Gaussian charge and a fitted dipole between layers of calculated permittivity, lined up at the far atoms. As a check, HSE06 relaxed each state again in a cell of twice the area, without that search. A layer's band edges are calculated apart, in the same functional on a k-mesh, and lined up by the potential at its inner atoms. They are the bulk material's, and lack a thin layer's confinement, though a monolayer's are those of the lone sheet. A crystal's have r²SCAN's shift from spin–orbit coupling, which nothing else has, and a glass's lie in the tails of its bands. No energy has vibrations or temperature.", "known_errors": "Against 10 measured levels of dangling bonds at Si and SiC under SiO₂, HSE06 was 0.58 eV off on average (28% of the gap). That failed our check, as it did no better between like cases than predicting no change. On Si its +1/0 levels were on average 0.31 eV too low (28%), and its 0/−1 levels 0.13 eV too high (12%). On SiC those of a C adatom over a second-layer C, which may not be the measured centre, were 2.01 eV too high (62%). Against 46 measured levels of main-group defects in bulk crystals, placed in the middle of such stacks' channels, HSE06 gave a value for 43, and was 0.13 eV off on average (7% of the gap). That missed our marks, but beat predicting no change between like cases. Against 24 measured levels of transition metals placed likewise, HSE06 was 0.18 eV off on average (13% of the gap). That passed our check. Against 9 measured levels in insulators, which are less surely assigned, HSE06 gave a value for 7, and was 0.54 eV off on average (8% of the insulator's calculated gap), mostly too low. That missed our marks, but beat predicting no change between like cases. Against 36 measured valence offsets at insulators, HSE06 was 0.73 eV off on average (36% of their size), mostly too low. That missed our marks, but beat predicting no change between like cases. HSE06's isotropic hyperfine couplings were a median of 22% from 9 measured ones. That missed our marks, but beat predicting no change between like cases. A 4×4 k-mesh moved r²SCAN's formation energies of seven defects by up to 0.03 eV (about 1%) in a stack on Si that is 12 Å wide, and a Si vacancy's by 0.18 eV (about 5%) in one of 11 Å. The search for forms had one round unless the method says two, and it can miss a lower one, above all in a glass. After one round, a harder search put some charge over 0.1 eV lower in r²SCAN in 18 of 70 random defects, by 0.55 eV on average (19% of those formation energies) and up to 1.3. After two, a third round did so in 8 of 50 others, by 0.47 eV on average (23% of those formation energies) and up to 1.0. A state with fewer than two unpaired electrons had our DFT code's light search for lower electronic states, and its standard one lowered none of 180 such states. In 139 defects, VASP's r²SCAN levels on the same structures differed by 0.02 eV on average (0.8% of the first layer's HSE06 gap).", "notes": ["The defect may have further levels in its own layer's wider gap, since a charge whose orbital lies in the bands of Si₀.₇₅Ge₀.₂₅ can't be kept on it here.", "At a level outside the gap of Si₀.₇₅Ge₀.₂₅, one of the two charges would in time give its carrier to those bands. It stays at the defect here, since this thin cell's gap is wider or its own atoms hold it."], "conventions": "Edges, levels and orbitals count from each functional's own valence edge of Si₀.₇₅Ge₀.₂₅, where that layer comes nearest to the defect. A formation energy has the Fermi level there, and exchanges atoms with O₂ molecules. Atoms keep their numbers in the clean stack. The near atoms' places count from the defect's centre, with z across the layers. Each is at its periodic image nearest that, so a bond may cross the cell's edge. An IAO charge is an atom's charge in our DFT code's intrinsic atomic orbitals. A distortion includes any shift of whole layers against each other, which so small a cell can exaggerate.", "the_site_in_the_clean_stack_in_HSE06": {"atoms": [{"atom": "O183", "bonds_angstrom": ["Si 1.604", "Si 1.619"], "bond_angles_degrees": [138.5], "iao_charge": -0.92}], "distances_between_its_neighbours_angstrom": [3.01]}, "band_edges_eV": {"HSE06": {"Si₀.₇₅Ge₀.₂₅": {"valence": 0.0, "conduction": 0.9}, "amorphous SiO₂": {"valence": -3.82, "conduction": 3.66}}, "HISS": {"Si₀.₇₅Ge₀.₂₅": {"valence": 0.0, "conduction": 1.16}, "amorphous SiO₂": {"valence": -4.32, "conduction": 4.22}}, "TASK": {"Si₀.₇₅Ge₀.₂₅": {"valence": 0.0, "conduction": 0.82}, "amorphous SiO₂": {"valence": -3.57, "conduction": 4.93}}, "r²SCAN": {"Si₀.₇₅Ge₀.₂₅": {"valence": 0.0, "conduction": 0.55}, "amorphous SiO₂": {"valence": -3.21, "conduction": 3.15}}, "G₀W₀ from HSE06, in the bulk crystal, on HSE06's scale, with no like correction to the defect's levels": {"known_error": "G₀W₀'s edges aren't shown to be better than the hybrids'. It has no vertex terms or vibrations, its gap of Si is 1.41 eV, or 26% over the 1.12 measured at room temperature, and a start from r²SCAN made seven crystals' gaps 6 to 15% narrower.", "Si₀.₇₅Ge₀.₂₅": {"valence": -0.55, "conduction": 0.61}}}, "lowest held charges as the Fermi level rises through the gap of Si₀.₇₅Ge₀.₂₅": {"HSE06": ["0"], "HISS": ["0"], "TASK": ["0"], "r²SCAN": ["0"]}, "charge_transition_levels": [{"charges": "+2/+1", "eV": {"HSE06": -0.54, "HISS": -0.37, "TASK": -0.82, "r²SCAN": -0.87}, "against Si₀.₇₅Ge₀.₂₅": {"under the valence edge": ["HSE06", "HISS", "TASK", "r²SCAN"]}, "in_HSE06": {"both_charges_can_be_the_lowest": false, "mass_weighted_distortion_angstrom_root_u": 3.5, "from the edges of Si₀.₇₅Ge₀.₂₅, eV": {"over_valence": -0.54, "under_conduction": 1.44}, "from the edges of amorphous SiO₂, eV": {"over_valence": 3.28, "under_conduction": 4.2}, "eV in a cell of twice the area": -0.49}}, {"charges": "+2/0", "eV": {"HSE06": -1.6, "HISS": -1.42, "TASK": -2.03, "r²SCAN": -1.88}, "against Si₀.₇₅Ge₀.₂₅": {"under the valence edge": ["HSE06", "HISS", "TASK", "r²SCAN"]}, "in_HSE06": {"both_charges_can_be_the_lowest": true, "mass_weighted_distortion_angstrom_root_u": 13.4, "note": "The two charges differ in their bonds, so the distortion and any relaxation energy include that rebonding, which may have a barrier.", "from the edges of Si₀.₇₅Ge₀.₂₅, eV": {"over_valence": -1.6, "under_conduction": 2.5}, "from the edges of amorphous SiO₂, eV": {"over_valence": 2.22, "under_conduction": 5.26}, "eV in a cell of twice the area": -1.58}}, {"charges": "+1/0", "eV": {"HSE06": -2.66, "HISS": -2.48, "TASK": -3.24, "r²SCAN": -2.9}, "against Si₀.₇₅Ge₀.₂₅": {"under the valence edge": ["HSE06", "HISS", "TASK", "r²SCAN"]}, "in_HSE06": {"both_charges_can_be_the_lowest": false, "mass_weighted_distortion_angstrom_root_u": 13.8, "note": "The two charges differ in their bonds, so the distortion and any relaxation energy include that rebonding, which may have a barrier.", "from the edges of Si₀.₇₅Ge₀.₂₅, eV": {"over_valence": -2.66, "under_conduction": 3.56}, "from the edges of amorphous SiO₂, eV": {"over_valence": 1.16, "under_conduction": 6.32}, "eV in a cell of twice the area": -2.67}}], "U = E(q+1) + E(q−1) − 2E(q), in eV, by q": {"+1": {"HSE06": -2.12, "HISS": -2.11, "TASK": -2.43, "r²SCAN": -2.03}}, "charge_states": [{"charge": "+2", "formation_energy_eV": {"HSE06": 8.64, "HISS": 8.71, "r²SCAN": 9.36}, "in_HSE06": {"net_spin_moment_mu_B": 0, "atoms": [{"atom": "Si159", "bonds_angstrom": {"O166": 1.555, "O220": 1.599, "O202": 1.638, "O175": 1.778}, "bond_angles_degrees": [85.6, 104.4, 107.0, 113.3, 117.8, 127.3], "iao_charge": 1.83, "iao_charge_in_the_clean_stack": 1.83}, {"atom": "Si138", "bonds_angstrom": {"O191": 1.547, "O190": 1.548, "O201": 1.554}, "bond_angles_degrees": [116.3, 117.4, 126.0], "iao_charge": 1.95, "iao_charge_in_the_clean_stack": 1.86}], "distances_across_the_defect_angstrom": {"Si159–Si138": 4.83}, "new_bonds_angstrom": {"Si159–O175": 1.78}, "largest_move_of_a_host_atom_angstrom": {"within 5 Å": 1.31, "beyond": 0.45}, "localised_orbitals": [{"eV": 1.03, "spin": "both", "filling": 0.0, "share_on_the_near_atoms": 0.85, "largest_shares": {"Si138": 0.43, "O201": 0.11, "O191": 0.11, "O190": 0.1}}], "included_correction_for_periodic_images_eV": 0.52, "near_atoms_angstrom": {"Si138": [0.26, -1.94, 1.01], "O201": [0.1, -1.12, 2.31], "O190": [-1.03, -2.45, 0.32], "O191": [1.59, -2.19, 0.24], "O202": [-0.81, 2.57, -0.34], "O166": [-1.86, 0.73, -2.07], "Si159": [-2.11, 1.78, -0.95], "O220": [-3.0, 1.06, 0.17], "O214": [-0.92, 1.22, 2.84], "Si149": [-0.55, -0.18, 3.56], "O180": [-3.27, -1.46, -0.54], "O182": [3.18, 0.79, -1.75], "Si132": [-2.39, -2.79, -0.53], "O209": [3.76, 0.31, 0.81], "Si141": [-4.05, -0.18, 0.03], "Si156": [3.02, -2.84, -0.34], "Si130": [-1.7, 3.83, 0.22], "O175": [-2.84, 3.39, -1.13]}}, "change of HSE06's formation energy in a cell of twice the area, eV": -0.04}, {"charge": "+1", "formation_energy_eV": {"HSE06": 8.1, "HISS": 8.35, "r²SCAN": 8.49}, "in_HSE06": {"net_spin_moment_mu_B": 1, "atoms": [{"atom": "Si159", "bonds_angstrom": {"O166": 1.556, "O220": 1.591, "O202": 1.635, "O175": 1.796}, "bond_angles_degrees": [85.0, 104.7, 107.8, 115.6, 117.6, 124.7], "iao_charge": 1.84, "iao_charge_in_the_clean_stack": 1.83}, {"atom": "Si138", "bonds_angstrom": {"O190": 1.628, "O191": 1.634, "O201": 1.635}, "bond_angles_degrees": [103.9, 106.0, 114.4], "iao_charge": 1.41, "iao_charge_in_the_clean_stack": 1.86}], "distances_across_the_defect_angstrom": {"Si159–Si138": 5.13}, "new_bonds_angstrom": {"Si159–O175": 1.8}, "largest_move_of_a_host_atom_angstrom": {"within 5 Å": 1.25, "beyond": 0.29}, "hirshfeld_spins": {"Si138": 0.67}, "hyperfine_couplings_MHz": [{"atom": "Si138", "isotope": "Si-29", "isotropic": -1207.0, "principal_values": [-1322.8, -1149.3, -1148.8]}, {"atom": "O201", "isotope": "O-17", "isotropic": -84.6, "principal_values": [-106.5, -74.2, -72.9]}, {"atom": "O190", "isotope": "O-17", "isotropic": -64.9, "principal_values": [-85.9, -55.0, -53.9]}, {"atom": "O191", "isotope": "O-17", "isotropic": -59.2, "principal_values": [-83.5, -47.7, -46.4]}], "localised_orbitals": [{"eV": -1.29, "spin": "up", "filling": 1.0, "share_on_the_near_atoms": 0.9, "largest_shares": {"Si138": 0.59, "O191": 0.09, "O201": 0.09}}], "included_correction_for_periodic_images_eV": 0.11, "near_atoms_angstrom": {"O190": [-1.08, -2.19, 0.26], "O201": [0.11, -1.07, 2.29], "Si138": [0.22, -2.31, 1.22], "O191": [1.49, -2.19, 0.19], "O202": [-0.8, 2.53, -0.31], "O166": [-1.83, 0.72, -2.08], "Si159": [-2.09, 1.73, -0.93], "O220": [-3.03, 1.01, 0.14], "O214": [-0.93, 1.24, 2.89], "Si149": [-0.52, -0.21, 3.5], "Si132": [-2.36, -2.73, -0.53], "O182": [3.13, 0.78, -1.74], "O180": [-3.41, -1.52, -0.63], "O209": [3.73, 0.35, 0.83], "Si156": [2.9, -2.82, -0.3], "Si141": [-4.1, -0.21, 0.0], "Si130": [-1.68, 3.8, 0.22], "O175": [-2.8, 3.36, -1.14]}}, "change of HSE06's formation energy in a cell of twice the area, eV": 0.01}, {"charge": "0", "formation_energy_eV": {"HSE06": 5.43, "HISS": 5.87, "r²SCAN": 5.59}, "in_HSE06": {"net_spin_moment_mu_B": 0, "atoms": [{"atom": "Si159", "bonds_angstrom": {"O166": 1.615, "O220": 1.644, "O202": 1.648, "Si138": 2.423}, "bond_angles_degrees": [101.8, 101.8, 106.5, 108.9, 109.6, 125.3], "iao_charge": 1.36, "iao_charge_in_the_clean_stack": 1.83}, {"atom": "Si138", "bonds_angstrom": {"O190": 1.615, "O191": 1.63, "O201": 1.641, "Si159": 2.423}, "bond_angles_degrees": [97.3, 105.1, 106.1, 109.6, 112.7, 123.4], "iao_charge": 1.44, "iao_charge_in_the_clean_stack": 1.86}], "distances_across_the_defect_angstrom": {"Si159–Si138": 2.42}, "new_bonds_angstrom": {"Si138–Si159": 2.42}, "largest_move_of_a_host_atom_angstrom": {"within 5 Å": 0.36, "beyond": 0.38}, "localised_orbitals": [{"eV": -3.09, "spin": "both", "filling": 1.0, "share_on_the_near_atoms": 0.75, "largest_shares": {"Si159": 0.2, "Si138": 0.18, "O190": 0.09, "O220": 0.07}}], "included_correction_for_periodic_images_eV": 0.0, "near_atoms_angstrom": {"Si138": [0.07, -1.21, 0.59], "Si159": [-1.17, 0.62, -0.39], "O191": [1.49, -1.75, -0.01], "O202": [-0.74, 2.21, -0.33], "O201": [0.1, -1.04, 2.22], "O166": [-1.57, 0.23, -1.91], "O190": [-0.99, -2.38, 0.27], "O220": [-2.62, 0.5, 0.38], "O214": [-0.94, 1.21, 2.93], "Si149": [-0.53, -0.25, 3.49], "Si132": [-2.3, -2.94, -0.45], "Si130": [-1.82, 3.4, 0.02], "Si156": [2.82, -2.65, -0.34], "O209": [3.82, 0.35, 0.79], "O182": [3.41, 0.78, -1.79], "Si141": [-3.94, -0.41, 0.17], "O180": [-3.49, -1.86, -0.39]}}, "change of HSE06's formation energy in a cell of twice the area, eV": 0.01, "higher_forms_without_the_electronic_search": {"r²SCAN": [{"eV_higher": 3.48, "net_spin_moment_mu_B": 0, "new_bonds_angstrom": {"Si159–O175": 1.8}}]}}], "to_add_to_HSE06's_formation_energies_eV": {"with O from amorphous SiO₂ that is in equilibrium with the element Si": -4.29}, "agreement_of_the_functionals": {"formation_energies_of_one_sign": "3 of 3"}, "run_times": ["r²SCAN relaxation in our DFT code, 11 runs (230 to 231 atoms): 51 to 521 s each on 16 vCPUs (AMD EPYC, AMD EPYC 9755, Intel Xeon).", "search of the defect's forms with the learned potential PET-MAD, 2 runs (230 atoms): 286 to 330 s each on 16 vCPUs (AMD EPYC).", "r²SCAN single point with a search for lower states in our DFT code, 4 runs (230 to 231 atoms): 155 to 274 s each on 16 vCPUs (AMD EPYC, AMD EPYC 9755, Intel Xeon).", "r²SCAN rough single points on the proposed forms in our DFT code, 3 runs (230 atoms): 82 to 104 s each on 16 vCPUs (Intel Xeon, Intel Xeon 6975P-C).", "relaxations with a learned potential, and not DFT, 6 runs (230 atoms): 5 to 12 s each on one shared H100.", "HSE06 relaxation in our DFT code, 4 runs (230 to 231 atoms): 279 to 899 s each on 16 vCPUs (AMD EPYC, Intel Xeon).", "HSE06 single point with a search for lower states in our DFT code (231 atoms): 31 s on one H200.", "HSE06 single point with a search for lower states in our DFT code, 4 runs (230 atoms): 697 to 3,282 s each on 32 vCPUs (AMD EPYC, Intel Xeon).", "HISS single point with a search for lower states in our DFT code, 3 runs (230 atoms): 544 to 1,544 s each on 32 vCPUs (AMD EPYC, AMD EPYC 9755, Intel Xeon).", "HISS single point with a search for lower states in our DFT code (231 atoms): 48 s on one H200.", "TASK single point with a search for lower states in our DFT code, 4 runs (230 to 231 atoms): 124 to 224 s each on 16 vCPUs (AMD EPYC, Intel Xeon 6975P-C).", "HSE06 relaxation in our DFT code (462 atoms): 39 s on one H200.", "HSE06 relaxation in our DFT code, 3 runs (461 atoms): 39 to 90 s each on one H100."]}